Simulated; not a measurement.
{"formula": "TaSe2", "space_group": "R3m", "property": "orbital make-up of the electronic states", "method": {"name": "r²SCAN+rVV10, with Löwdin's projections of the states", "program": "our DFT code", "known_error": "In our tests on 61 crystals, our DFT code and VASP agreed within 0.05 eV on a centre and 1 point on a share nine times in ten, but another choice of orbitals often changes a share by 10 to 60% of itself, and typically moves a centre by 0.1 eV, or by 0.3 for an early metal's d and 0.7 for a metal's p."}, "notes": ["Our DFT code projects the states on free atoms' orbitals, made orthogonal by Löwdin's method, and our own script averages over energy, so counts and shares are approximate.", "A shell's centre is the mean energy of the middle 80% of its filled states, over all its element's atoms, and its marks are the means around their 10% and 90% points. Its count includes its share of the bonds, so a formally empty shell has one too.", "Energies are from the valence-band top, and states are counted down to −17 eV. A shell may have gaps between its marks, so its centre is a mean and needn't be a level. Weight in a distant band can pull a mark far out, and the centre too.", "The shares of the highest filled and the lowest empty state are means over any states that are degenerate with them. Those within 0.3 eV can differ, since a flatter band nearby can outweigh that state.", "The rest of the states lies in shells that aren't named, such as most elements' outer s, or in no orbital, as between the atoms. Most metals' empty p shells aren't projected on, so their neighbours' counts and shares take in part of that weight.", "These states are calculated without spin–orbit coupling, which would split Se 4p and Ta 5d, and could mix or swap the make-up of the band edges.", "The remaining notes are on the crystal's structure and ground state.", "The ground state's two gaps alone don't show whether spin–orbit coupling has inverted the bands.", "The magnetic orders were compared without spin–orbit coupling, which is strong on Ta, and can change which is lowest.", "r²SCAN+rVV10 can choose the wrong magnetic order, or give one to a crystal that really has none."], "caution": "The crystal's structure or ground state is in some doubt; see the notes after the results.", "values": {"filled_shells": {"Ta 5d": {"electrons_per_atom": 3.9, "centre_eV": null, "lower_mark_eV": null, "upper_mark_eV": -0.4}, "Se 4p": {"electrons_per_atom": 4.3, "centre_eV": -3.01, "lower_mark_eV": -5.2, "upper_mark_eV": -1.2}}, "shares_within_0.3_eV_of_the_valence_band_top_percent": {"Ta 5d": 71, "Se 4p": 24, "the rest": 5}, "shares_within_0.3_eV_of_the_conduction_band_bottom_percent": {"Ta 5d": 77, "Se 4p": 17, "the rest": 5}, "shares_of_the_highest_filled_state_percent": {"Ta 5d": 74, "Se 4p": 21, "the rest": 5}, "shares_of_the_lowest_empty_state_percent": {"Ta 5d": 77, "Se 4p": 17, "the rest": 7}}, "structure": {"cell": {"a": 3.452, "c": 19.481}, "sites": [["Ta", "3a", 0, 0, 0], ["Se", "3a", 0, 0, 0.2479], ["Se", "3a", 0, 0, 0.419]], "relaxed_in": "r²SCAN+rVV10", "starting_structure": "a calculated one from the Materials Project"}, "ground_state": {"method": "r²SCAN+rVV10", "program": "our DFT code", "energy_above_hull_meV_per_atom": 0, "magnetic_order": "antiferromagnetic"}, "notes_on_the_results": {"notes": ["Part of Ta 5d lies far down, among the s bands, which pull its lower mark down to −8.6 eV, and can pull its centre too, which comes out at −2.86 eV, so neither is given as a value.", "The remaining notes are on the crystal's structure and ground state.", "In its magnetic order, a distortion shifts atoms by up to 0.01 Å, which is averaged out in the structure that is given.", "Calculated moments can open a gap as narrow as this crystal's in one that is really a metal, as r²SCAN's do in TaSe₂, though a real gap may also be wider."]}, "run_times": {"this_property": ["Our DFT code, r²SCAN+rVV10 single point with density of states (12 atoms, 243 k-points, 1,445-point k-mesh for the density of states, spin-polarised): 3.3 min on 16 vCPUs (AMD EPYC)."]}}